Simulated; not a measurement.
{"formula": "LaPu2I6", "space_group": "C2/m", "property": "band gap", "method": {"name": "HSE06, without phonons or spin–orbit coupling", "program": "dft", "known_error": "In our tests HSE06 left no gap in two magnets that are measured to have one of about 1 eV or more."}, "notes": ["The calculation keeps the crystal's symmetry, so it could miss a gap that needs orbitals or charges to order, or atoms to pair.", "The remaining notes are on the crystal's structure and ground state.", "A partly filled 5f shell has several states in r²SCAN, and a calculation can end in one that is up to 0.1 eV per atom above the lowest, with another gap and another ranking of the magnetic orders. In our tests, r²SCAN's volumes for metals with moments on plutonium ran from 6% too small to 10% too large.", "The ground state's moments on plutonium are the spins alone, without the orbital moments that spin–orbit coupling brings. The real moments on plutonium, and their order, may be quite different, and in many such metals they vanish.", "DFT can miss strong correlation in the 5f bands of plutonium, so the real states at the Fermi level may be quite different.", "Without a U, r²SCAN+rVV10 can turn an insulating oxide or halide with moments into a metal.", "r²SCAN+rVV10 can give a metal moments that are too large, or that the real one lacks, and can choose the wrong order."], "caution": "Some of these results are doubtful; see the notes after them.", "structure": {"cell": {"a": 16.849, "b": 4.172, "c": 10.533, "beta": 107.76}, "sites": [["La", "2a", 0, 0, 0], ["Pu", "4i", 0.3169, 0, 0.6396], ["I", "4i", 0.0309, 0, 0.3148], ["I", "4i", 0.3215, 0, 0.3426], ["I", "4i", 0.3491, 0, 0.9645]], "relaxed_in": "r²SCAN+rVV10", "starting_structure": "a calculated one from the Alexandria database"}, "values": {"band_gap_eV": 0.0}, "ground_state": {"method": "r²SCAN+rVV10", "program": "dft", "energy_above_hull_meV_per_atom": 46, "band_gap_eV": 0.0, "band_gap_with_spin_orbit_eV": 0.0, "magnetic_order": "ferromagnetic", "kind_of_order_is_decided_in_this_method": false}, "notes_on_the_results": {"notes": ["Neither spin has a gap at the Fermi level in HSE06.", "HSE06's state is the lower of two that were found with the d or f orbitals filled differently, by 1 meV per atom.", "The remaining notes are on the crystal's structure and ground state.", "The crystal's relaxation moved far from the starting structure.", "The magnetic order is undecided, since the lowest states are too close to rank with confidence."]}, "run_times": {"this_property": ["HSE06 single point with band energies (9 atoms, 60 k-points, bands at 8 k-points, spin-polarised): 45 min on 16 vCPUs (Intel Xeon).", "HSE06 single point with band energies (9 atoms, 60 k-points, bands at 8 k-points, spin-polarised): 16 min on 32 vCPUs (Intel Xeon).", "PBEsol+U single point, 3 runs (9 atoms, 10 k-points, spin-polarised): 15 s to 3.0 min each on 4 vCPUs (Intel Xeon), summing to 3.7 min.", "PBEsol+U search for the lowest filling of the orbitals (9 atoms, 10 k-points, spin-polarised, light settings): 1.9 min on 4 vCPUs (Intel Xeon).", "Together these used 21 vCPU-hours."]}}